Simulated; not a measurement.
{"formula": "VCr6Mn2", "space_group": "C2/m", "property": "relaxed structure and formation energy", "method": {"name": "r²SCAN", "program": "dft", "known_error": "On magnetic metals in our tests, it missed measured formation enthalpies by 0.08 eV per atom and volumes by 2% on average. Its competing phases and elements may have used any of our builds. Put on one zero, their energies agreed within 0.13 meV per atom in nine of ten, but about one magnetic run in fifty ended in another state."}, "notes": ["A learned potential took the relaxation's first steps, and DFT finished it. No distortion of lower symmetry was looked for, except any that an order of spins or orbitals brings, so the crystal may be unstable against one.", "The hull is built from a list of measured and predicted phases of these elements, in the same method. Most of those were relaxed by a learned potential and then loosely by DFT, which in a few left the potential's cell as it was.", "In our tests the cohesive energies of 22 transition metals missed by 0.4 eV per atom on average, and a compound carries its elements' errors in proportion.", "The states at the Fermi level are averaged over about 0.1 eV.", "A label such as Cr1 counts that element's sites, in the structure's order.", "The formation energy is relative to bcc V, antiferromagnetic bcc Cr and antiferromagnetic δ-Mn (lower in r²SCAN than its usual form).", "Our list of phases has no other structure of this formula, so none was compared.", "r²SCAN puts the magnetic metals Cr, Fe and Co too low in energy beside many of their compounds, so one that has been made can seem unstable, most of all where that element is among its competing phases. In our tests, the formation energies of CoSb, Co₂P, Zr₂Co, HfCo₂, FeGe, FeSi and Cr₃Si lay about 0.1 to 0.2 eV per atom above measured ones, but those of Pt's alloys with Cr or Fe (CrPt₃, FePt, FePt₃ and Fe₃Pt) lay about as far below.", "r²SCAN can give a metal moments that are too large, or that the real one lacks, and can choose the wrong order.", "r²SCAN's large moments on Cr made several metals' volumes over 5% too large in our tests."], "values": {"formation_energy_eV_per_atom": 0.22, "energy_above_hull_meV_per_atom": 273, "cohesive_energy_eV_per_atom": 3.34, "band_gap_eV": 0.0, "states_at_fermi_level_per_eV_per_atom": 0.62, "unenhanced_sommerfeld_coefficient_mJ_per_K2_per_mol_of_atoms": 1.46, "density_g_per_cm3": 6.63, "volume_Å3_per_atom": 13.16, "magnetic_order": "antiferromagnetic", "kind_of_order_is_decided_in_this_method": true, "net_moment_μB_per_formula_unit": 0.0, "dimensions_of_bonding": 3, "is_polar": false, "nearest_neighbours_Å": {"Cr–Cr": 2.45, "Cr–Mn": 2.55, "V–Mn": 2.57}, "neighbours": {"V": "4 Mn at 2.57 Å, 8 Cr (4 at 2.57, 2 at 2.92 and 2 at 2.97 Å) and 2 V at 2.96 Å", "Cr1": "9 Cr at 2.49 to 2.96 Å, 3 Mn (2 at 2.55 and 1 at 2.88 Å) and 1 V at 2.97 Å", "Cr2": "10 Cr at 2.52 to 2.96 Å and 3 Mn (2 at 2.56 and 1 at 2.90 Å)", "Cr3": "6 Cr (2 at 2.45, 2 at 2.49 and 2 at 2.96 Å), 3 V (2 at 2.57 and 1 at 2.92 Å) and 4 Mn (2 at 2.74, 1 at 2.88 and 1 at 3.06 Å)", "Mn": "10 Cr at 2.55 to 3.06 Å, 2 V at 2.57 Å and 2 Mn at 2.96 Å"}, "lowest_mixture_of_other_formulas": [{"formula": "Cr", "share_of_atoms": 0.667}, {"formula": "VMn2", "space_group": "I4/mmm", "share_of_atoms": 0.333, "formation_energy_eV_per_atom": -0.161, "structure_is_by_analogy": true}], "energy_above_that_mixture_meV_per_atom": 273}, "structure": {"cell": {"a": 9.403, "b": 2.958, "c": 9.23, "beta": 112.69}, "sites": [["V", "2a", 0, 0, 0], ["Cr", "4i", 0.0027, 0, 0.6788], ["Cr", "4i", 0.3357, 0, 0.4574], ["Cr", "4i", 0.3352, 0, 0.1024], ["Mn", "4i", 0.3326, 0, 0.7699]], "relaxed_in": "r²SCAN", "before_relaxation": {"source": "a calculated one from the Alexandria database", "space_group": "C2/m", "cell": {"a": 9.035, "b": 2.85, "c": 8.545, "beta": 109.1}, "sites": [["V", "2a", 0, 0, 0], ["Cr", "4i", 0.0019, 0, 0.666], ["Cr", "4i", 0.3329, 0, 0.4466], ["Cr", "4i", 0.3338, 0, 0.113], ["Mn", "4i", 0.332, 0, 0.7768]]}}, "run_times": {"relaxation_and_ground_state": ["The learned potential PET-OMat, first guess at the structure, which DFT may not use (9 atoms): 9 s on 4 vCPUs (AMD EPYC).", "r²SCAN single point, 2 runs (9 atoms): 18 s (480 k-points, light settings) and 19 s (108 k-points, spin-polarised) on 4 vCPUs (AMD EPYC).", "r²SCAN single point, 34 runs (9 atoms): from 11 s (432 k-points, spin-polarised, light settings) to 74 s (480 k-points, spin-polarised, light settings) on 16 vCPUs, summing to 13 min.", "r²SCAN relaxation, 10 runs (9 atoms): from 15 s (432 k-points, 5 steps) to 83 s (432 k-points, spin-polarised, 8 steps) on 16 vCPUs (AMD EPYC), summing to 7.1 min.", "r²SCAN single point, 3 runs (9 atoms, spin-polarised, light settings): from 50 s (480 k-points) to 2.4 min (432 k-points) on 16 vCPUs (AMD EPYC), summing to 4.4 min.", "r²SCAN single point (9 atoms, 108 k-points, spin-polarised): 85 s on 4 vCPUs (AMD EPYC).", "r²SCAN single point with band energies (9 atoms, 864 k-points, bands at 501 k-points, spin-polarised): 66 s on 16 vCPUs (AMD EPYC).", "Together these used 6.9 vCPU-hours."]}}